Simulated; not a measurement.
{"material": "amorphous SiO₂/largely crystalline HfO₂ with an oxide layer of 50% Ca and 50% La", "family": "dipole layers between amorphous silica and largely crystalline hafnia", "design": {"dopant": "Ca", "codopant": "La", "share": 50}, "added_cations_1e14_per_cm2": {"Ca": 3.63, "La": 3.63}, "method": "Learned potentials made this structure. NEP89 quenched the two films, and PET-MAD relaxed them, and then, with every mass set to 25 u, melted the middle of the stack at 5000 K, held it at 3200 K for 4.5 ps, cooled it to 1400 K in 9 ps and then to 100 K, and relaxed it. r²SCAN at 500 eV (PAW, Γ point, dipole correction) then relaxed it for up to 12 steps, towards 0.12 eV/Å. Atoms tagged 0 stayed where the potentials put them, and those tagged 2 moved as one body. The undoped stacks' and crystalline oxides' values were calculated beforehand in the DFT code, with the same PAW files. A threshold shift is the vacuum step of a blank, which is the same stack with a layer of HfO₂, less this stack's.", "check_against_measurements": "This method missed its check: for six elements, differences between mean shifts were 0.32 V off, where 0.25 was allowed and predicting no change gives 0.44. That supports a large change's direction, and not its size. The other quantities are unchecked. No measured shift was compared for Ca.", "limits": "There is no silicon channel, gate metal or fixed charge, and the layer was put at the interface by hand. The potentials have no explicit long-range electrostatics. PET-MAD's energies favour large dipoles more than r²SCAN's do, so it probably exaggerates differences between layers. The slab's free faces can set its gap. The melt's height is fixed by an assumed volume for each oxide, which the added thickness mostly repeats.", "note": "This is one small glass. Its step scatters from glass to glass by 0.6 to 1.2 V, depending on the layer, so only the mean of many is a prediction. A state's shares are as the DFT code divides it among the atoms, and another division would give other shares.", "zero_of_the_shifts": "The blank only adds HfO₂ to HfO₂, which should shift nothing, yet its vacuum step lies 0.26 ± 0.05 V from that of the stack with no layer, for an unknown cause. So the zero of these shifts is unsure by about that much, and those from the blank were mostly more negative than the measured ones.", "threshold_shift_of_all_cells_V": {"mean": -0.722, "standard_error": 0.076, "cells": 127, "mean_from_the_stack_with_no_layer": -0.454}, "r2SCAN": {"vacuum_step_hafnia_less_silica_eV": 0.424, "slab_gap_eV": 3.627, "highest_filled_state_shares": {"Si": 0.0, "O": 0.95, "Hf": 0.04, "Ca": 0.0, "La": 0.0}, "lowest_empty_state_shares": {"Si": 0.17, "O": 0.52, "Hf": 0.01, "Ca": 0.05, "La": 0.25}, "threshold_shift_V": -1.829, "largest_force_left_eV_per_angstrom": 0.346, "dopants": {"Ca": {"effective_coordination_number": 4.43, "oxygen_bond_angstrom": 2.348, "share_of_its_oxygens_on_Si": 0.89, "share_of_its_oxygens_on_Hf": 0.21}, "La": {"effective_coordination_number": 4.92, "oxygen_bond_angstrom": 2.425, "share_of_its_oxygens_on_Si": 0.9, "share_of_its_oxygens_on_Hf": 0.2}}, "Si_O_Si_bridges": 37, "oxygens_on_one_Si": 23, "O_O_bonds": 0}, "structure_from_the_learned_potentials": {"cell_angstrom": [10.5, 10.5, 29.0], "elements": "Si O Si O O Si Si O Si O O O O Si O Si O O O O Si O Si O O Si Si Si O O O O Si O O Si O O O Si O O O Si O Si O O O O O O O Si Si O O O O O O O Si Si Si O Si O O Si O O O Hf O O O Hf Hf O Hf O O O O O O O O O O Hf O O O Hf O O O Hf O O O O O Hf O O O Hf O Hf O Hf Hf O Hf O O O O O Hf Hf O Hf Hf O O O Hf O Hf Hf O O Hf O O O Hf O Hf Hf Ca O O La O La O O La Ca O O Ca Ca O O La O", "tags": "000011000110111111111010000111101010110101001101010011001110000000001100122111212212122122211111112122112221221221221211122211112212211221222111111111111111111111", "positions_angstrom": [[4.75, 7.036, 8.626], [2.42, 5.132, 5.88], [0.911, 1.338, 6.145], [9.968, 1.146, 5.376], [4.128, 6.124, 17.758], [7.316, 5.598, 9.272], [4.015, 5.354, 6.257], [6.361, 6.863, 8.836], [9.177, 10.267, 5.809], [0.076, 4.012, 10.082], [0.93, 3.564, 14.767], [8.077, 5.046, 7.978], [1.47, 0.159, 11.338], [5.868, 1.412, 14.749], [6.412, 4.277, 9.686], [0.765, 4.949, 13.936], [2.68, 4.425, 10.46], [8.296, 5.934, 10.446], [4.499, 0.912, 9.341], [10.147, 8.202, 9.784], [1.467, 4.649, 9.475], [4.184, 5.686, 7.866], [5.333, 7.585, 11.556], [8.884, 2.545, 8.09], [4.571, 6.675, 5.469], [6.017, 2.934, 6.232], [1.333, 4.062, 6.473], [3.727, 6.124, 16.118], [5.452, 6.084, 12.077], [10.449, 2.138, 12.07], [6.724, 0.808, 16.027], [9.097, 10.41, 7.449], [1.259, 1.278, 12.529], [2.568, 8.235, 5.488], [4.219, 1.339, 14.908], [8.727, 3.839, 7.117], [9.773, 9.467, 11.855], [6.978, 1.535, 9.815], [7.56, 3.459, 6.028], [9.895, 3.55, 11.509], [10.188, 4.301, 6.48], [8.291, 3.186, 11.33], [1.618, 2.688, 5.639], [0.97, 7.788, 8.841], [1.33, 6.242, 9.066], [0.239, 9.708, 10.521], [4.386, 8.223, 7.565], [1.758, 9.047, 9.58], [6.209, 0.022, 7.484], [9.872, 0.478, 9.792], [0.701, 8.116, 7.306], [10.209, 9.089, 5.288], [6.808, 8.361, 11.618], [8.93, 6.578, 15.29], [6.171, 10.5, 5.854], [0.667, 1.459, 7.744], [10.184, 4.727, 12.599], [6.074, 3.02, 14.503], [4.378, 7.61, 10.114], [5.818, 1.536, 5.393], [7.659, 10.104, 5.278], [1.819, 3.884, 7.995], [4.148, 8.184, 5.943], [5.887, 1.155, 8.594], [1.2, 8.951, 6.002], [4.926, 4.071, 5.84], [9.696, 1.158, 8.334], [5.078, 9.391, 5.353], [2.197, 5.428, 13.406], [6.817, 3.028, 10.68], [1.77, 10.483, 6.014], [5.759, 2.565, 7.803], [4.124, 4.362, 19.626], [4.249, 2.485, 23.297], [0.249, 9.488, 21.709], [9.133, 1.743, 18.443], [2.547, 2.221, 12.82], [5.156, 9.508, 19.593], [6.915, 7.735, 22.194], [6.407, 9.328, 17.96], [4.252, 5.983, 23.296], [3.106, 0.735, 23.719], [1.491, 5.96, 18.117], [5.548, 7.733, 23.667], [6.788, 6.166, 18.009], [0.251, 5.987, 21.709], [5.499, 9.487, 21.71], [9.43, 7.498, 19.551], [0.296, 4.234, 23.664], [8.025, 2.485, 21.906], [8.027, 5.985, 21.904], [2.687, 4.222, 18.227], [6.699, 7.769, 20.086], [3.824, 2.464, 17.987], [6.549, 4.262, 20.146], [5.492, 5.98, 19.58], [1.11, 9.047, 17.902], [6.647, 0.702, 19.926], [8.355, 4.235, 23.717], [0.164, 5.891, 19.635], [5.496, 2.486, 21.71], [3.107, 7.736, 23.718], [10.43, 6.306, 14.555], [1.334, 2.692, 18.09], [0.246, 2.484, 21.706], [9.501, 2.484, 23.293], [3.105, 4.236, 23.722], [1.153, 0.653, 19.882], [5.547, 4.234, 23.666], [9.504, 9.484, 23.297], [4.1, 0.805, 19.872], [9.5, 5.984, 23.294], [0.299, 0.736, 23.666], [2.29, 1.989, 15.0], [1.664, 4.235, 22.193], [2.777, 9.486, 21.907], [2.619, 0.863, 18.366], [5.5, 5.984, 21.709], [2.003, 0.677, 16.429], [1.453, 7.764, 20.08], [3.64, 9.557, 18.135], [8.358, 0.737, 23.721], [4.251, 9.485, 23.296], [6.914, 0.735, 22.195], [8.033, 7.479, 14.182], [0.038, 9.313, 19.532], [7.859, 7.88, 18.309], [6.363, 0.326, 13.557], [2.774, 2.486, 21.908], [2.778, 5.984, 21.907], [5.273, 2.587, 19.595], [5.547, 0.737, 23.668], [1.664, 0.734, 22.192], [2.702, 7.729, 18.358], [1.475, 4.254, 20.101], [8.026, 9.485, 21.913], [1.666, 7.735, 22.192], [8.882, 9.724, 18.496], [8.357, 7.732, 23.72], [0.298, 7.736, 23.665], [6.913, 4.235, 22.192], [9.468, 4.41, 19.295], [7.481, 0.762, 18.002], [10.427, 2.692, 19.509], [3.536, 9.879, 10.71], [3.207, 4.549, 16.105], [1.11, 0.577, 14.0], [4.239, 4.397, 13.08], [8.295, 5.141, 15.514], [6.522, 4.308, 16.458], [9.001, 7.536, 16.588], [2.798, 7.477, 16.124], [5.93, 8.572, 14.357], [7.786, 0.116, 11.761], [6.504, 2.571, 18.033], [5.009, 6.248, 15.128], [4.128, 3.24, 9.483], [1.252, 9.186, 15.685], [5.478, 2.898, 11.519], [4.173, 7.671, 19.782], [9.058, 7.205, 12.028], [4.452, 8.577, 12.515]]}, "structure_after_r2SCAN": {"cell_angstrom": [10.5, 10.5, 29.0], "elements": "Si O Si O O Si Si O Si O O O O Si O Si O O O O Si O Si O O Si Si Si O O O O Si O O Si O O O Si O O O Si O Si O O O O O O O Si Si O O O O O O O Si Si Si O Si O O Si O O O Hf O O O Hf Hf O Hf O O O O O O O O O O Hf O O O Hf O O O Hf O O O O O Hf O O O Hf O Hf O Hf Hf O Hf O O O O O Hf Hf O Hf Hf O O O Hf O Hf Hf O O Hf O O O Hf O Hf Hf Ca O O La O La O O La Ca O O Ca Ca O O La O", "tags": "000011000110111111111010000111101010110101001101010011001110000000001100122111212212122122211111112122112221221221221211122211112212211221222111111111111111111111", "positions_angstrom": [[4.75, 7.036, 8.626], [2.42, 5.132, 5.88], [0.911, 1.338, 6.145], [9.968, 1.146, 5.376], [3.494, 5.78, 17.457], [7.288, 5.586, 9.26], [4.015, 5.354, 6.257], [6.361, 6.863, 8.836], [9.177, 10.267, 5.809], [-0.015, 4.089, 9.924], [0.457, 3.581, 14.567], [8.077, 5.046, 7.978], [1.432, 0.241, 11.26], [5.526, 1.383, 14.407], [6.34, 4.292, 9.628], [0.524, 5.0, 13.81], [2.617, 4.415, 10.456], [8.292, 5.889, 10.416], [4.483, 0.903, 9.305], [10.133, 8.189, 9.753], [1.429, 4.676, 9.448], [4.184, 5.686, 7.866], [5.307, 7.602, 11.531], [8.884, 2.545, 8.09], [4.571, 6.675, 5.469], [6.017, 2.934, 6.232], [1.333, 4.062, 6.473], [3.244, 5.782, 15.78], [5.451, 6.072, 11.928], [10.356, 2.244, 11.827], [6.332, 0.495, 15.596], [9.097, 10.41, 7.449], [1.122, 1.404, 12.398], [2.568, 8.235, 5.488], [3.92, 1.312, 14.655], [8.727, 3.839, 7.117], [9.779, 9.445, 11.838], [6.968, 1.545, 9.796], [7.56, 3.459, 6.028], [9.774, 3.661, 11.349], [10.188, 4.301, 6.48], [8.179, 3.27, 11.28], [1.618, 2.688, 5.639], [0.97, 7.788, 8.841], [1.372, 6.254, 9.013], [0.231, 9.702, 10.502], [4.386, 8.223, 7.565], [1.748, 9.046, 9.594], [6.209, 0.022, 7.484], [9.826, 0.45, 9.771], [0.701, 8.116, 7.306], [10.209, 9.089, 5.288], [6.739, 8.421, 11.442], [8.639, 6.54, 15.065], [6.171, 10.5, 5.854], [0.667, 1.459, 7.744], [10.089, 4.87, 12.381], [5.873, 2.954, 14.317], [4.34, 7.636, 10.084], [5.818, 1.536, 5.393], [7.659, 10.104, 5.278], [1.819, 3.884, 7.995], [4.148, 8.184, 5.943], [5.887, 1.155, 8.594], [1.2, 8.951, 6.002], [4.926, 4.071, 5.84], [9.696, 1.158, 8.334], [5.078, 9.391, 5.353], [2.015, 5.46, 13.449], [6.724, 3.05, 10.636], [1.77, 10.483, 6.014], [5.759, 2.565, 7.803], [3.495, 4.128, 19.367], [3.609, 2.287, 22.88], [-0.391, 9.291, 21.292], [8.54, 1.586, 17.957], [2.36, 2.388, 12.762], [4.573, 9.28, 19.17], [6.275, 7.537, 21.777], [5.848, 9.092, 17.463], [3.612, 5.786, 22.879], [2.466, 0.538, 23.302], [0.891, 5.768, 17.709], [4.908, 7.536, 23.249], [6.16, 6.019, 17.633], [-0.389, 5.789, 21.291], [4.86, 9.29, 21.293], [8.812, 7.349, 19.326], [-0.344, 4.037, 23.246], [7.385, 2.287, 21.488], [7.388, 5.788, 21.486], [2.092, 4.031, 17.949], [6.051, 7.598, 19.687], [3.197, 2.271, 17.692], [5.958, 4.05, 19.68], [4.844, 5.748, 19.183], [0.593, 8.956, 17.474], [6.052, 0.471, 19.514], [7.716, 4.037, 23.299], [-0.475, 5.73, 19.19], [4.857, 2.288, 21.293], [2.467, 7.538, 23.301], [10.174, 6.394, 14.374], [0.731, 2.491, 17.672], [-0.394, 2.286, 21.289], [8.861, 2.286, 22.876], [2.465, 4.038, 23.304], [0.507, 0.476, 19.495], [4.907, 4.036, 23.249], [8.864, 9.286, 22.88], [3.508, 0.557, 19.506], [8.86, 5.786, 22.876], [-0.341, 0.538, 23.248], [2.026, 2.153, 14.922], [1.024, 4.038, 21.776], [2.137, 9.288, 21.489], [2.034, 0.63, 18.046], [4.86, 5.787, 21.292], [1.718, 0.589, 16.087], [0.849, 7.57, 19.636], [3.101, 9.348, 17.717], [7.718, 0.539, 23.304], [3.611, 9.288, 22.878], [6.274, 0.538, 21.778], [7.86, 7.718, 14.162], [-0.518, 9.123, 19.126], [7.291, 7.678, 18.03], [6.036, 0.376, 13.175], [2.134, 2.288, 21.491], [2.138, 5.786, 21.489], [4.672, 2.364, 19.184], [4.907, 0.539, 23.251], [1.024, 0.537, 21.774], [2.118, 7.52, 17.923], [0.806, 4.074, 19.685], [7.386, 9.288, 21.495], [1.026, 7.537, 21.775], [8.306, 9.526, 18.133], [7.717, 7.535, 23.303], [-0.342, 7.539, 23.247], [6.273, 4.037, 21.775], [8.872, 4.243, 18.694], [6.922, 0.534, 17.629], [9.821, 2.516, 19.059], [3.535, 9.924, 10.769], [2.696, 4.183, 15.788], [0.838, 0.702, 13.815], [4.11, 4.427, 12.905], [7.97, 5.12, 14.842], [6.56, 4.155, 16.257], [8.607, 7.08, 16.574], [2.403, 7.209, 15.782], [5.761, 8.833, 14.482], [7.713, 0.079, 11.648], [5.857, 2.274, 17.573], [4.625, 5.799, 14.953], [4.054, 3.225, 9.43], [1.036, 9.214, 15.222], [5.348, 2.879, 11.394], [3.557, 7.463, 19.357], [8.906, 7.25, 11.995], [4.397, 8.535, 12.516]]}, "run_times": ["melt and quench of 2 cells with the learned potential PET-MAD, 64 runs (162 atoms): 2,109 to 5,651 s each on 4 vCPUs (AMD EPYC, Intel Xeon).", "r²SCAN relaxation, 128 runs (162 atoms): 99 to 1,797 s each on 16 vCPUs (AMD EPYC, Intel Xeon).", "HSE06 single point, 4 runs (162 atoms): 420 to 709 s each on 16 vCPUs (AMD EPYC)."]}